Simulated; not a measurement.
{"formula": "LaPd2Ga2", "space_group": "P4/nmm", "property": "pair of antisites", "of": {"defect": "Ga and Pd on each other's sites", "charge": 0}, "method": {"name": "r²SCAN supercell, relaxed in a fixed cell", "program": "dft", "known_error": "It wasn't checked against measurement; in our tests larger cells changed it by up to 0.52 eV, and may change it by more where the two atoms aren't neighbours or leave their sites."}, "notes": ["Two nearby atoms of unlike elements, from among Ga, La and Pd, were exchanged in a supercell of 50 atoms that repeats every 9.9 Å, and all atoms were relaxed in the fixed cell.", "An element's sites are numbered in the order in which the structure lists them."], "caution": "The crystal's structure or ground state is in some doubt; see the notes after the results.", "values": {"energy_to_exchange_two_nearby_atoms_eV": 0.72}, "structure": {"origin_choice": 2, "cell": {"a": 4.426, "c": 10.01}, "sites": [["La", "2c", 0.25, 0.25, 0.2508], ["Pd", "2a", 0.75, 0.25, 0], ["Pd", "2c", 0.25, 0.25, 0.6284], ["Ga", "2b", 0.75, 0.25, 0.5], ["Ga", "2c", 0.25, 0.25, 0.8779]], "relaxed_in": "r²SCAN", "starting_structure": "a calculated one from the Materials Project"}, "ground_state": {"method": "r²SCAN", "program": "dft", "energy_above_hull_meV_per_atom": 0, "magnetic_order": "none"}, "notes_on_the_results": {"notes": ["The cheapest pair that stays exchanged is Ga1–Pd2 (2.56 Å), whose exchange takes 0.72 eV.", "The mean distance to the atoms that were nearest to each site goes from 2.56 to 2.69 Å with Pd on Ga1's site (1 Ga and 3 Pd, which end at 2.51 to 2.77 Å) and from 2.55 to 2.55 Å with Ga on Pd2's site (1 Pd and 4 Ga).", "A learned potential (PET-OMat) gave DFT its first guesses, and found no other low minimum by pushing the atoms around this pair, leaving aside any in which it goes back. Also relaxed: Ga1–Pd1 (5.01 Å), 0.21 eV higher; Ga2–Pd1 (2.53 Å), 0.23 eV higher; Ga2–Pd2 (2.50 Å), 0.27 eV higher; La–Pd1 (5.55 Å) from a pushed guess, 2.32 eV higher; La–Pd1 (5.55 Å) from its first guess, 3.08 eV higher; La–Pd2 (5.82 Å), 3.15 eV higher. Part of that comparison is only on the relaxation's coarser k-points. La–Pd1 (3.35 Å), Ga2–La (3.38 Å), La–Pd2 (3.36 Å), La–Pd2 (3.78 Å) and another La–Pd2 (3.78 Å) don't count, since on relaxing one of the two atoms goes back to its own site. Further pairs were relaxed only with that potential, which puts Ga1–La (3.33 Å) and Ga2–La (3.73 Å) higher, though it can misrank them.", "The remaining notes are on the crystal's structure and ground state.", "Learned potentials relaxed some other structures of this formula and put them higher, and DFT didn't calculate them, so one may still be lower."]}, "run_times": {"this_property": ["The learned potential PET-OMat, relaxations of a supercell with an antisite pair, 2 runs (50 atoms): 64 s (10 defect positions) and 2.0 min (3 defect positions) on 16 vCPUs (AMD EPYC).", "r²SCAN relaxation in a fixed cell, 13 runs (50 atoms, 3×3×3 k-mesh): from 52 s (5 steps) to 6.5 min (21 steps) on 16 vCPUs (AMD EPYC), summing to 37 min.", "r²SCAN single point, 24 runs (50 atoms): from 51 s (3×3×3 k-mesh, spin-polarised) to 4.4 min (144 k-points) on 16 vCPUs (AMD EPYC), summing to 49 min.", "r²SCAN single point, 2 runs (10 atoms): 10 s (135 k-points) and 27 s (720 k-points) on 4 vCPUs (AMD EPYC).", "Together these used 24 vCPU-hours.", "Its runs, timed or not, include those on the perfect crystal."]}}